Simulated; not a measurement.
{"formula": "LaNiO3", "space_group": "Pm-3m", "property": "magnetic moments under pressure", "method": {"name": "r²SCAN+U (U = 2.4 eV on Ni), from cells of slightly less and more volume with the shape and atoms relaxed, at 0 K", "program": "dft", "known_error": "In our tests of r²SCAN on three strongly magnetic metals, the net moment's fall with pressure was within 12% of the measured one in two of them, but three times too small in YFe₂, and in 29 crystals whose d ln m/d ln V was 1 or more, another meta-GGA found no magnetic order in half, and typically differed by a factor of two in the rest."}, "notes": ["The remaining notes are on the crystal's structure and ground state.", "r²SCAN+U can choose the wrong magnetic order, or give one to a crystal that really has none."], "caution": "The crystal's structure or ground state is in some doubt; see the notes after the results.", "structure": {"cell": {"a": 3.83}, "sites": [["La", "1a", 0, 0, 0], ["Ni", "1b", 0.5, 0.5, 0.5], ["O", "3c", 0, 0.5, 0.5]], "relaxed_in": "r²SCAN+U (U = 2.4 eV on Ni)", "starting_structure": "a calculated one from the Open Quantum Materials Database"}, "values": {"log_moment_slope_with_log_volume": 1.32, "hydrostatic_bulk_modulus_GPa": 192}, "measured": ["Measured on LaNiO3 (R-3c): bulk modulus 188 GPa (powder, room-temperature measurement)."], "ground_state": {"method": "r²SCAN+U", "program": "dft", "energy_above_hull_meV_per_atom": 21, "magnetic_order": "ferromagnetic"}, "notes_on_the_results": {"notes": ["With 2% less and more volume (steps of 0.02 in ln V), and the shape and atoms relaxed, in the same magnetic order, the pressure changes by +4.01 and −3.66 GPa, which is a bulk modulus of 192 GPa.", "The integral of the spin density's size, which is 0.30 μB per atom, changes by −2.61% when squeezed and by +2.69% when stretched, so d ln m/d ln V is 1.32. The net moment doesn't change.", "The remaining notes are on the crystal's structure and ground state.", "The crystal lies 21 meV per atom above another structure of this formula, a measured one (COD 1000308) in space group R-3c.", "The Ni ions lie on a symmetry axis and, by a rough count from the net moment, may have their d level partly filled, and no run started from a Jahn–Teller distortion that alternates from ion to ion. So r²SCAN+U could have missed a gap that needs such a distortion, or an order of the orbitals or charges.", "The crystal comes out as a metal with its U, which suits insulators: a U favours moments, and an order of charges or orbitals that would open a gap can be missed."]}, "run_times": {"this_property": ["r²SCAN+U relaxation in a fixed cell, 3 runs (5 atoms, 1,458 k-points, spin-polarised, 1 step): 17 to 19 s each on 4 vCPUs (Intel Xeon), summing to 54 s."]}}